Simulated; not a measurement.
{"formula": "La2O3", "space_group": "P-3m1", "property": "a dopant's or impurity's charge states, levels and formation energy", "of": {"defect": "Cr on La's site"}, "series": ["Guests on La's site in La2O3 (P-3m1)", "Cr on La's site in different crystals"], "results": {"r²SCAN": {"method": {"name": "r²SCAN supercell at one k-point, searched from several starting structures in PBEsol, corrected for its size, and set against HSE06's band edges, with the energies of the states that are stable or nearly so from a larger supercell of 120 atoms", "program": "VASP 6.6.1 for the supercells and the alignment of the band edges, and our DFT code for the host's permittivities, gap in HSE06 and competing phases, with our own scripts for the search, the relaxations and the size correction", "known_error": "As it's run here, against 45 measured levels of 3d metals on a site (19 in Si or Ge), this method was 0.21 eV off on average, or 17% of the gap (101% at worst), and mostly too high, where guessing mid-gap is 24% off. Any that it didn't find in the gap (8) count as at its edge. That missed our pass mark, since it often mistook the change from one guest to another. As it's run here, 30 levels of 3d metals were 0.19 eV from measured ones on average, or 22% of their mean depth, and mostly too high. Any that it didn't find in the gap (1) count as at its edge. The tests of the method as it's run here weren't blind: the calculation, and our rules for which values count, were refined after results on those cases had been seen, though nothing was fitted to them. With earlier builds and no larger supercell, a blind test passed our mark on 28 levels of Ti to Cu, nearly all in tetrahedral semiconductors, whose depths were 0.18 eV from measured ones on average (21% of the mean depth), though both in gaps of over 3.5 eV were 0.8 eV too high. Formation energies were checked only for 8 interstitial 3d metals in Si, and were 0.43 eV (16%) from measured ones on average, and mostly too low.", "formation_energies": "They are VASP's, all lowered by 0.14 eV, which is our DFT code's difference from it on single points at a charge of +1, each with its own elements. That is because VASP's PAW files here are lighter."}, "values": {"host_band_gap_in_HSE06_eV": 5.28, "stable_charges": [3, 2, 1, 0, -1, -2, -3], "transition_levels": [{"charges": "+3/+2", "above_valence_band_eV": 1.41, "below_conduction_band_eV": 3.87}, {"charges": "+2/+1", "above_valence_band_eV": 1.67, "below_conduction_band_eV": 3.62}, {"charges": "+1/0", "above_valence_band_eV": 3.12, "below_conduction_band_eV": 2.16}, {"charges": "0/-1", "above_valence_band_eV": 3.18, "below_conduction_band_eV": 2.1}, {"charges": "-1/-2", "above_valence_band_eV": 4.68, "below_conduction_band_eV": 0.6}, {"charges": "-2/-3", "above_valence_band_eV": 4.75, "below_conduction_band_eV": 0.53}], "formation_energy_with_fermi_level_at_valence_band_top_eV": {"+3": -3.67, "+2": -2.25, "+1": -0.59, "0": 2.53, "-1": 5.71, "-2": 10.4, "-3": 15.15}, "formation_energy_with_fermi_level_in_mid_gap_eV": 2.05, "growth_for_these_energies": {"favours_the_defect": "most", "chemical_potentials_from_elements_at_0_K_eV": {"Cr": -4.63, "La": -7.05}, "in_equilibrium_with": ["solid LaCrO₃ from the Materials Project"]}, "unpaired_electrons": {"+3": 0, "+2": 1, "+1": 2, "0": 3, "-1": 4, "-2": 5, "-3": 4}, "capture_of_a_carrier": {"charge_before": 0, "captures": "hole", "zero_phonon_line_eV": 3.12, "relaxation_energy_eV": 1.35, "mean_phonon_energy_meV": 64, "huang_rhys_factor": 21.2, "classical_barrier_to_nonradiative_capture_eV": 0.58, "emission_peak_if_radiative_eV": 1.77, "emission_width_at_300_K_eV": 0.75}}, "bader_charges": {"method": "Bader's partition of r²SCAN's density in our DFT code, on VASP's structures and spins, in units of e. They are usually much smaller than formal charges.", "by_the_cell's_charge": {"+3": {"guest": 2.19, "atom_that_it_replaces": 2.09, "nearest_neighbours": [{"element": "O", "count": 4, "mean_charge": -0.99, "in_the_perfect_crystal": -1.37}]}, "+2": {"guest": 2.1, "atom_that_it_replaces": 2.09, "nearest_neighbours": [{"element": "O", "count": 4, "mean_charge": -1.12, "in_the_perfect_crystal": -1.37}]}, "+1": {"guest": 1.96, "atom_that_it_replaces": 2.09, "nearest_neighbours": [{"element": "O", "count": 4, "mean_charge": -1.24, "in_the_perfect_crystal": -1.37}]}, "0": {"guest": 1.76, "atom_that_it_replaces": 2.09, "nearest_neighbours": [{"element": "O", "count": 4, "mean_charge": -1.33, "in_the_perfect_crystal": -1.37}]}, "−1": {"guest": 1.36, "atom_that_it_replaces": 2.09, "nearest_neighbours": [{"element": "O", "count": 4, "mean_charge": -1.38, "in_the_perfect_crystal": -1.39}]}, "−2": {"guest": 0.99, "atom_that_it_replaces": 2.09, "nearest_neighbours": [{"element": "O", "count": 4, "mean_charge": -1.41, "in_the_perfect_crystal": -1.37}]}, "−3": {"guest": 0.56, "atom_that_it_replaces": 2.09, "nearest_neighbours": [{"element": "O", "count": 3, "mean_charge": -1.41, "in_the_perfect_crystal": -1.39}]}}}, "second_code": {"method": "Our DFT code repeated the stable states in r²SCAN as single points on VASP's structures and spins, with its own PAW files and its own energies of the elements. It then searched each for a lower electronic state, with the spin free and the atoms held. The structures, the band edges, any change in a larger supercell and any hydrogen-like estimate are taken from the first calculation, so those aren't checked.", "levels_above_valence_band": {"(+3/+2)": {"VASP_eV": 1.41, "dft_eV": 1.43, "difference_as_percent_of_the_gap": 0.4}, "(+2/+1)": {"VASP_eV": 1.67, "dft_eV": 1.69, "difference_as_percent_of_the_gap": 0.4}, "(+1/0)": {"VASP_eV": 3.12, "dft_eV": 3.14, "difference_as_percent_of_the_gap": 0.3}, "(0/−1)": {"VASP_eV": 3.18, "dft_eV": 3.21, "difference_as_percent_of_the_gap": 0.6}, "(−1/−2)": {"VASP_eV": 4.68, "dft_eV": 4.69, "difference_as_percent_of_the_gap": 0.1}, "(−2/−3)": {"VASP_eV": 4.75, "dft_eV": 4.73, "difference_as_percent_of_the_gap": -0.5}}, "formation_energy_from_the_elements_in_mid_gap": {"VASP_eV": 4.61, "dft_eV": 4.47, "difference_as_percent": -3.0}, "search_by_charge": {"+3": "It found no state more than 0.05 eV lower.", "+2": "It found no state more than 0.05 eV lower.", "+1": "It found no state more than 0.05 eV lower.", "0": "It found no state more than 0.05 eV lower.", "−1": "It found no state more than 0.05 eV lower.", "−2": "It found no state more than 0.05 eV lower.", "−3": "It found no state more than 0.05 eV lower."}}, "g0w0": {"method": "Our DFT code ran G₀W₀ from r²SCAN, without spin–orbit coupling, on the host's own cell, with a k-mesh of 5×5×4, and on the defect's closed shells, with the supercell's 60 sites and one k-point. A closed shell's quasiparticle gives the level with the atoms held, and our own code corrects that for the cell's size, taking its charge as a point. VASP's energy of the relaxation that follows is added where an electron leaves, and subtracted where one arrives. A level that takes several electrons at once is the mean of its steps. These levels weren't converged in the cell's size or checked against measurements, and a d or f level can depend strongly on the functional from which G₀W₀ starts.", "host's_gap_eV": 5.56, "levels": {"(+3/+2)": {"r²SCAN's_level_as_percent_of_HSE06's_gap": 27, "G₀W₀'s_level_above_its_valence_band_eV": 1.22, "as_percent_of_its_gap": 22, "steps": [{"from_charge": 3, "to_charge": 2, "G₀W₀'s_level_with_the_atoms_held_eV": 2.17, "r²SCAN's_relaxation_energy_eV": 1.04, "change_in_a_larger_supercell_eV": 0.09}]}}}}, "HSE06": {"method": {"name": "HSE06 supercell at one k-point, with the atoms relaxed from where r²SCAN left them after a search in PBEsol, and corrected for its size, with r²SCAN's changes of energy in a larger supercell of 120 atoms", "program": "Our DFT code, after the semilocal runs in VASP 6.6.1, with our own scripts for the search, the relaxations and the size correction", "known_error": "As it's run here, against 45 measured levels of 3d metals on a site (19 in Si or Ge), this method was 0.18 eV off on average, or 16% of the gap (101% at worst), where guessing mid-gap is 24% off. Any that it didn't find in the gap (7) count as at its edge. That missed our pass mark, since it often mistook the change from one guest to another. As it's run here, 30 levels of 3d metals were 0.18 eV from measured ones on average, or 21% of their mean depth. Any that it didn't find in the gap (5) count as at its edge. The tests of the method as it's run here weren't blind: the calculation, and our rules for which values count, were refined after results on those cases had been seen, though nothing was fitted to them."}, "values": {"host_band_gap_eV": 5.23, "stable_charges": [3, 2, 1, 0, -1, -3], "transition_levels": [{"charges": "+3/+2", "above_valence_band_eV": 0.95, "below_conduction_band_eV": 4.28}, {"charges": "+2/+1", "above_valence_band_eV": 1.3, "below_conduction_band_eV": 3.94}, {"charges": "+1/0", "above_valence_band_eV": 2.83, "below_conduction_band_eV": 2.4}, {"charges": "0/-1", "above_valence_band_eV": 2.92, "below_conduction_band_eV": 2.31}, {"charges": "-1/-3", "above_valence_band_eV": 4.74, "below_conduction_band_eV": 0.5}], "capture_of_a_carrier": {"charge_before": 0, "captures": "hole", "zero_phonon_line_eV": 2.83, "relaxation_energy_eV": 1.6, "mean_phonon_energy_meV": 66, "huang_rhys_factor": 24.3, "classical_barrier_to_nonradiative_capture_eV": 0.24, "emission_peak_if_radiative_eV": 1.23, "emission_width_at_300_K_eV": 0.83}}}, "DD-RSH-CAM": {"method": {"name": "DD-RSH-CAM supercell at one k-point, with the atoms relaxed from where r²SCAN left them after a search in PBEsol, and corrected for its size, with r²SCAN's changes of energy in a larger supercell of 120 atoms", "program": "Our DFT code, after the semilocal runs in VASP 6.6.1, with our own scripts for the search, the relaxations and the size correction", "known_error": "As it's run here, against 42 measured levels of 3d metals on a site (19 in Si or Ge), this method was 0.23 eV off on average, or 19% of the gap (89% at worst), where guessing mid-gap is 24% off. Any that it didn't find in the gap (7) count as at its edge. That missed our pass mark, since it often mistook the change from one guest to another. It gave no value for 3 more. As it's run here, 27 levels of 3d metals were 0.44 eV from measured ones on average, or 51% of their mean depth. We count that as a miss. Any that it didn't find in the gap (7) count as at its edge. It gave no value for 3 more, which may be the harder ones. The tests of the method as it's run here weren't blind: the calculation, and our rules for which values count, were refined after results on those cases had been seen, though nothing was fitted to them."}, "values": {"host_band_gap_eV": 6.23, "stable_charges": [3, 2, 1, 0, -1, -3], "transition_levels": [{"charges": "+3/+2", "above_valence_band_eV": 0.81, "below_conduction_band_eV": 5.43}, {"charges": "+2/+1", "above_valence_band_eV": 1.22, "below_conduction_band_eV": 5.01}, {"charges": "+1/0", "above_valence_band_eV": 2.9, "below_conduction_band_eV": 3.33}, {"charges": "0/-1", "above_valence_band_eV": 3.55, "below_conduction_band_eV": 2.68}, {"charges": "-1/-3", "above_valence_band_eV": 5.52, "below_conduction_band_eV": 0.71}], "capture_of_a_carrier": {"charge_before": 1, "captures": "electron", "zero_phonon_line_eV": 3.33, "relaxation_energy_eV": 1.83, "mean_phonon_energy_meV": 85, "huang_rhys_factor": 21.6, "classical_barrier_to_nonradiative_capture_eV": 0.31, "emission_peak_if_radiative_eV": 1.5, "emission_width_at_300_K_eV": 0.96}}}}, "agreement": "The functionals r²SCAN, HSE06 and DD-RSH-CAM agree that this defect can turn positive (a donor level) or negative (an acceptor level), but not on its charges: in r²SCAN it is stable at a charge of +3, +2, +1, 0, −1, −2 and −3; in HSE06 and DD-RSH-CAM at +3, +2, +1, 0, −1 and −3. A level counts here however deep it is, and needn't dope the crystal. Of the levels that can be compared, (+3/+2) differs most: r²SCAN, HSE06 and DD-RSH-CAM put it 27%, 18% and 13% of the way up their gaps, and differ by 14% of the gap. These results aren't independent: the hybrids start from r²SCAN's structures and spins, or from each other's, and try no other charge, and r²SCAN takes HSE06's band edges.", "formation_energy_from_the_elements_in_mid_gap": {"about": "The guest comes from its element at 0 K, and any atom that it replaces returns to its own, so no compound limits their chemical potentials. The Fermi level is in the middle of HSE06's gap, and each method has its own lowest charge there. The elements have r²SCAN's structures and magnetic orders in each method, but for weak moments and moves worth under 0.05 eV, and any change that r²SCAN found in a larger supercell is added in each. Unless it's noted otherwise, the r²SCAN and rev-vdW-DF2 values are VASP's, shifted by our DFT code's difference from it on single points in r²SCAN. The HSE06 value comes from the same code and supercells as its levels, with no dispersion forces. The rev-vdW-DF2 value comes from single points in VASP on r²SCAN's structures and spins, at each charge within 0.5 eV of the lowest in r²SCAN. HSE06's and rev-vdW-DF2's formation energies haven't been checked against measurements. HSE06's value rests on elemental Cr and La, and a hybrid is poorly suited to a magnetic metal.", "r²SCAN": {"program": "VASP, shifted towards our DFT code", "charge": 1, "energy_eV": 4.47}, "HSE06": {"program": "our DFT code", "charge": 1, "energy_eV": 4.49, "by_charge_with_fermi_level_at_valence_band_top_eV": {"+3": -0.38, "+2": 0.57, "+1": 1.87, "0": 4.7, "−1": 7.62, "−3": 17.1}}, "rev-vdW-DF2": {"program": "VASP, shifted towards our DFT code", "charge": 1, "energy_eV": 4.74}, "agreement": {"on_the_sign": "they agree", "spread_eV": 0.27, "spread_as_percent_of_the_mean_size": 6}}, "explaining_quantities": {"about": "These are for the first supercell, and the charges that came out stable, except those whose energy is only an estimate. Each functional relaxes from the last one's structure, and stops once it's predicted to gain under 8 meV more (16 in r²SCAN, after its first step), so distances may be a few hundredths of an Å off its own minimum, or still the last one's. One k-point can split bonds that should be equal, by as much as 6% for a soft centre in a narrow gap, and so a splitting of that size doesn't show a real distortion. A guest's move off its site may be false too. Orbitals are Kohn–Sham ones at the supercell's one k-point, which misses the band edges, and count from that functional's own valence-band top with no correction for the cell's charge, so they aren't transition levels. The nearest atoms needn't all be bonded.", "host_band_edges_on_r²SCAN's_structure_with_the_mean_potentials_aligned": {"r²SCAN": {"valence_band_top_eV": 0.0, "conduction_band_bottom_eV": 4.24}, "HSE06": {"valence_band_top_eV": -0.69, "conduction_band_bottom_eV": 4.59}}, "host_static_permittivity_in_r²SCAN_principal_values": [26.0, 26.0, 26.7], "r²SCAN": {"moments_and_shares": "within VASP's atomic spheres", "nearest_atoms_of_the_replaced_atom_Å": {"O": [2.36, 2.36, 2.36, 2.45, 2.73, 2.73, 2.73]}, "by_charge": {"+3": {"nearest_atoms_Å": {"O": [1.64, 1.64, 1.64, 1.68], "La": [3.55, 3.55, 3.56]}, "guest_off_its_site_Å": 0.74, "largest_move_of_a_host_atom_Å": 0.8, "the_cell's_moment_μB": 0, "highest_filled_orbital": {"eV": 0.01, "percent_on_the_guest": 1}, "lowest_empty_orbital": {"eV": 1.24, "percent_on_the_guest": 68}}, "+2": {"nearest_atoms_Å": {"O": [1.67, 1.7, 1.71, 1.73], "La": [3.46, 3.47, 3.47]}, "guest_off_its_site_Å": 0.75, "largest_move_of_a_host_atom_Å": 0.65, "the_cell's_moment_μB": 1, "moment_on_the_guest_μB": 0.91, "highest_filled_orbital": {"eV": 0.85, "percent_on_the_guest": 63}, "lowest_empty_orbital": {"eV": 1.48, "percent_on_the_guest": 70}}, "+1": {"nearest_atoms_Å": {"O": [1.78, 1.78, 1.78, 1.83], "La": [3.41, 3.42, 3.42]}, "guest_off_its_site_Å": 0.72, "largest_move_of_a_host_atom_Å": 0.52, "the_cell's_moment_μB": 2, "moment_on_the_guest_μB": 1.77, "highest_filled_orbital": {"eV": 0.9, "percent_on_the_guest": 66}, "lowest_empty_orbital": {"eV": 3.05, "percent_on_the_guest": 66}}, "0": {"nearest_atoms_Å": {"O": [1.87, 1.92, 1.92, 1.92], "La": [3.38, 3.4, 3.4]}, "guest_off_its_site_Å": 0.7, "largest_move_of_a_host_atom_Å": 0.39, "the_cell's_moment_μB": 3, "moment_on_the_guest_μB": 2.54, "highest_filled_orbital": {"eV": 1.99, "percent_on_the_guest": 68}, "lowest_empty_orbital": {"eV": 3.34, "percent_on_the_guest": 71}}, "-1": {"nearest_atoms_Å": {"O": [1.98, 1.99, 2.04, 2.1, 3.31], "La": [3.25, 3.28]}, "guest_off_its_site_Å": 0.95, "largest_move_of_a_host_atom_Å": 0.33, "the_cell's_moment_μB": 4, "moment_on_the_guest_μB": 3.21, "highest_filled_orbital": {"eV": 1.92, "percent_on_the_guest": 81}, "lowest_empty_orbital": {"eV": 4.2, "percent_on_the_guest": 25}}, "-2": {"nearest_atoms_Å": {"O": [2.12, 2.14, 2.17, 2.36], "La": [3.37, 3.38, 3.4]}, "guest_off_its_site_Å": 0.65, "largest_move_of_a_host_atom_Å": 0.56, "the_cell's_moment_μB": 5, "moment_on_the_guest_μB": 3.65, "highest_filled_orbital": {"eV": 3.15, "percent_on_the_guest": 80}, "lowest_empty_orbital": {"eV": 4.31, "percent_on_the_guest": 1}}, "-3": {"nearest_atoms_Å": {"O": [1.99, 1.99, 2.31], "La": [3.16, 3.16, 3.26, 3.27]}, "guest_off_its_site_Å": 1.03, "largest_move_of_a_host_atom_Å": 1.08, "the_cell's_moment_μB": 4, "moment_on_the_guest_μB": 3.41, "highest_filled_orbital": {"eV": 3.16, "percent_on_the_guest": 20}, "lowest_empty_orbital": {"eV": 4.26, "percent_on_the_guest": 4}}}}, "HSE06": {"moments_and_shares": "Hirshfeld's and Voronoi's, in our DFT code", "nearest_atoms_of_the_replaced_atom_Å": {"O": [2.36, 2.36, 2.36, 2.44, 2.73, 2.73, 2.73]}, "by_charge": {"+3": {"nearest_atoms_Å": {"O": [1.62, 1.62, 1.62, 1.66], "La": [3.56, 3.56, 3.57]}, "guest_off_its_site_Å": 0.73, "largest_move_of_a_host_atom_Å": 0.82, "the_cell's_moment_μB": 0, "highest_filled_orbital": {"eV": 0.01, "percent_on_the_guest": 0}, "lowest_empty_orbital": {"eV": 2.46, "percent_on_the_guest": 60}}, "+2": {"nearest_atoms_Å": {"O": [1.66, 1.69, 1.7, 1.73], "La": [3.45, 3.46, 3.46]}, "guest_off_its_site_Å": 0.76, "largest_move_of_a_host_atom_Å": 0.67, "the_cell's_moment_μB": 1, "moment_on_the_guest_μB": 0.91, "highest_filled_orbital": {"eV": 0.19, "percent_on_the_guest": 30}, "lowest_empty_orbital": {"eV": 2.78, "percent_on_the_guest": 63}}, "+1": {"nearest_atoms_Å": {"O": [1.77, 1.77, 1.77, 1.82], "La": [3.4, 3.4, 3.41]}, "guest_off_its_site_Å": 0.73, "largest_move_of_a_host_atom_Å": 0.52, "the_cell's_moment_μB": 2, "moment_on_the_guest_μB": 1.82, "highest_filled_orbital": {"eV": 0.33, "percent_on_the_guest": 41}, "lowest_empty_orbital": {"eV": 4.42, "percent_on_the_guest": 55}}, "0": {"nearest_atoms_Å": {"O": [1.86, 1.92, 1.92, 1.93], "La": [3.38, 3.39, 3.39]}, "guest_off_its_site_Å": 0.7, "largest_move_of_a_host_atom_Å": 0.39, "the_cell's_moment_μB": 3, "moment_on_the_guest_μB": 2.69, "highest_filled_orbital": {"eV": 1.37, "percent_on_the_guest": 53}, "lowest_empty_orbital": {"eV": 4.58, "percent_on_the_guest": 58}}, "-1": {"nearest_atoms_Å": {"O": [1.99, 2.0, 2.05, 2.11, 3.34], "La": [3.25, 3.28]}, "guest_off_its_site_Å": 0.96, "largest_move_of_a_host_atom_Å": 0.34, "the_cell's_moment_μB": 4, "moment_on_the_guest_μB": 3.58, "highest_filled_orbital": {"eV": 1.38, "percent_on_the_guest": 71}, "lowest_empty_orbital": {"eV": 5.34, "percent_on_the_guest": 13}}, "-3": {"nearest_atoms_Å": {"O": [1.99, 1.99, 2.35], "La": [3.15, 3.15, 3.27, 3.27]}, "guest_off_its_site_Å": 1.02, "largest_move_of_a_host_atom_Å": 1.07, "the_cell's_moment_μB": 4, "moment_on_the_guest_μB": 3.9, "highest_filled_orbital": {"eV": 3.66, "percent_on_the_guest": 27}, "lowest_empty_orbital": {"eV": 5.24, "percent_on_the_guest": 11}}}}, "DD-RSH-CAM": {"moments_and_shares": "Hirshfeld's and Voronoi's, in our DFT code", "nearest_atoms_of_the_replaced_atom_Å": {"O": [2.36, 2.36, 2.36, 2.44, 2.73, 2.73, 2.73]}, "by_charge": {"+3": {"nearest_atoms_Å": {"O": [1.6, 1.6, 1.6, 1.64], "La": [3.56, 3.56, 3.56]}, "guest_off_its_site_Å": 0.73, "largest_move_of_a_host_atom_Å": 0.83, "the_cell's_moment_μB": 0, "highest_filled_orbital": {"eV": -0.03, "percent_on_the_guest": 0}, "lowest_empty_orbital": {"eV": 3.76, "percent_on_the_guest": 61}}, "+2": {"nearest_atoms_Å": {"O": [1.64, 1.67, 1.69, 1.72], "La": [3.43, 3.44, 3.46]}, "guest_off_its_site_Å": 0.77, "largest_move_of_a_host_atom_Å": 0.69, "the_cell's_moment_μB": 1, "moment_on_the_guest_μB": 1.01, "highest_filled_orbital": {"eV": 0.02, "percent_on_the_guest": 0}, "lowest_empty_orbital": {"eV": 4.03, "percent_on_the_guest": 63}}, "+1": {"nearest_atoms_Å": {"O": [1.76, 1.76, 1.76, 1.8], "La": [3.39, 3.39, 3.39]}, "guest_off_its_site_Å": 0.75, "largest_move_of_a_host_atom_Å": 0.54, "the_cell's_moment_μB": 2, "moment_on_the_guest_μB": 1.89, "highest_filled_orbital": {"eV": 0.01, "percent_on_the_guest": 1}, "lowest_empty_orbital": {"eV": 5.71, "percent_on_the_guest": 51}}, "0": {"nearest_atoms_Å": {"O": [1.86, 1.91, 1.92, 1.93], "La": [3.38, 3.38, 3.38]}, "guest_off_its_site_Å": 0.7, "largest_move_of_a_host_atom_Å": 0.39, "the_cell's_moment_μB": 3, "moment_on_the_guest_μB": 2.74, "highest_filled_orbital": {"eV": 0.49, "percent_on_the_guest": 34}, "lowest_empty_orbital": {"eV": 6.02, "percent_on_the_guest": 50}}, "-1": {"nearest_atoms_Å": {"O": [2.0, 2.0, 2.05, 2.12, 3.33], "La": [3.26, 3.29]}, "guest_off_its_site_Å": 0.94, "largest_move_of_a_host_atom_Å": 0.34, "the_cell's_moment_μB": 4, "moment_on_the_guest_μB": 3.65, "highest_filled_orbital": {"eV": 0.74, "percent_on_the_guest": 73}, "lowest_empty_orbital": {"eV": 6.43, "percent_on_the_guest": 6}}, "-3": {"nearest_atoms_Å": {"O": [1.98, 1.99, 2.38], "La": [3.16, 3.18, 3.26, 3.26]}, "guest_off_its_site_Å": 1.01, "largest_move_of_a_host_atom_Å": 1.09, "the_cell's_moment_μB": 4, "moment_on_the_guest_μB": 3.97, "highest_filled_orbital": {"eV": 4.07, "percent_on_the_guest": 24}, "lowest_empty_orbital": {"eV": 6.24, "percent_on_the_guest": 12}}}}}, "structure": {"host": {"relaxed_in": "r²SCAN", "relaxed_by": "our DFT code", "cell": {"a": 3.935, "c": 6.127}, "sites": [["La", "2d", "1/3", "2/3", 0.2462], ["O", "1a", 0, 0, 0], ["O", "2d", "1/3", "2/3", 0.6461]], "starting_structure": "a calculated one from the Materials Project"}, "defect_in_r²SCAN": {"supercell_vectors_Å": [[7.871, 0.0, -6.127], [-3.935, 6.816, -6.127], [3.935, 6.816, 6.127]], "the_16_nearest_atoms_from_the_guest_by_charge_Å": {"+3": [["O", 1.34, -0.82, -0.47], ["O", 0.03, 1.58, -0.45], ["O", -1.39, -0.76, -0.44], ["O", 0.01, 0.0, 1.68], ["La", -2.06, -1.15, 2.65], ["La", 0.04, 2.36, 2.66], ["La", 2.03, -1.21, 2.66], ["O", 2.42, 1.14, -2.38], ["O", -2.19, 1.54, -2.38], ["O", -0.23, -2.67, -2.38], ["La", -2.0, 3.36, -0.74], ["La", -1.91, -3.42, -0.74], ["La", 3.92, 0.05, -0.74], ["O", 1.96, -3.19, 1.5], ["O", 1.79, 3.29, 1.5], ["O", -3.75, -0.09, 1.51]], "+2": [["O", -1.44, -0.77, -0.32], ["O", 1.46, -0.81, -0.31], ["O", 0.09, 1.68, -0.3], ["O", 0.0, 0.0, 1.73], ["La", 0.07, 2.34, 2.55], ["La", 2.01, -1.19, 2.57], ["La", -2.03, -1.11, 2.59], ["O", -0.18, -2.62, -2.39], ["O", -2.17, 1.5, -2.4], ["O", 2.42, 1.16, -2.4], ["La", -1.94, 3.36, -0.75], ["La", -1.91, -3.38, -0.76], ["La", 3.9, 0.05, -0.73], ["La", 1.89, -3.42, -0.85], ["La", -3.91, 0.12, -0.86], ["La", 2.06, 3.35, -0.85]], "+1": [["O", 1.52, -0.91, -0.17], ["O", 0.02, 1.77, -0.16], ["O", -1.55, -0.86, -0.16], ["O", 0.0, 0.0, 1.83], ["La", -2.01, -1.11, 2.53], ["La", 0.04, 2.3, 2.53], ["La", 1.97, -1.18, 2.53], ["O", -2.19, 1.44, -2.36], ["O", -0.16, -2.62, -2.36], ["O", 2.35, 1.19, -2.36], ["La", -1.92, -3.35, -0.72], ["La", 3.86, 0.02, -0.71], ["La", -1.95, 3.34, -0.72], ["La", 2.0, 3.33, -0.79], ["La", 1.88, -3.4, -0.79], ["La", -3.89, 0.07, -0.79]], "0": [["O", -0.01, 0.01, 1.87], ["O", 1.66, -0.97, -0.04], ["O", -1.72, -0.84, -0.07], ["O", -0.09, 1.92, -0.06], ["La", 1.94, -1.16, 2.51], ["La", -2.05, -1.07, 2.49], ["La", -0.03, 2.31, 2.5], ["O", 2.2, 1.24, -2.32], ["O", -0.14, -2.52, -2.33], ["O", -2.26, 1.39, -2.35], ["La", 3.81, 0.04, -0.68], ["La", 1.87, -3.34, -0.73], ["La", -1.97, -3.29, -0.7], ["La", 1.88, 3.35, -0.72], ["La", -1.99, 3.34, -0.68], ["La", -3.9, 0.06, -0.72]], "-1": [["O", -1.96, -0.24, 0.17], ["O", 1.96, -0.24, 0.22], ["O", -0.01, 0.78, 1.88], ["O", 0.02, -1.28, -1.66], ["La", 1.97, -2.56, -0.35], ["La", -2.03, -2.55, -0.4], ["O", 0.03, 3.3, 0.27], ["La", -1.97, -0.26, 2.71], ["La", 1.95, -0.26, 2.73], ["O", 2.23, 2.12, -2.01], ["O", -0.04, -3.7, 0.22], ["O", -2.24, 2.15, -2.03], ["O", 1.97, -2.51, 2.06], ["O", -2.03, -2.52, 2.01], ["La", 1.96, -0.17, -3.27], ["La", -1.98, -0.17, -3.28]], "-2": [["O", 1.86, -1.02, 0.02], ["O", -1.87, -1.05, 0.02], ["O", -0.03, 2.17, 0.03], ["O", -0.01, 0.02, 2.36], ["La", 2.02, -1.12, 2.46], ["La", -2.02, -1.13, 2.46], ["La", -0.02, 2.35, 2.46], ["O", 0.05, -2.53, -2.33], ["O", 2.18, 1.37, -2.32], ["O", -2.27, 1.27, -2.32], ["La", 1.95, -3.28, -0.64], ["La", -1.88, -3.34, -0.67], ["La", 1.88, 3.37, -0.63], ["La", 3.85, 0.09, -0.68], ["La", -3.87, 0.0, -0.64], ["La", -1.99, 3.34, -0.68]], "-3": [["O", 1.97, -0.07, 0.22], ["O", -1.98, -0.14, 0.15], ["O", 0.08, -1.42, -1.82], ["La", -1.87, -2.52, -0.31], ["La", 2.01, -2.43, -0.27], ["La", -1.89, -0.23, 2.65], ["La", 1.89, -0.13, 2.67], ["O", -0.01, 3.33, 0.47], ["O", -0.05, 1.1, 3.2], ["O", 0.12, -3.66, 0.35], ["O", -2.19, 2.25, -1.99], ["O", 2.17, 2.3, -1.97], ["La", -1.97, -0.07, -3.21], ["La", 1.99, -0.15, -3.24], ["O", 2.12, -2.38, 2.15], ["O", -2.05, -2.51, 2.07]]}}}, "notes": {"on all the methods": ["Charges from +4 to −3 were calculated, in a supercell of 60 atoms whose images lie 10.0 Å apart. There, at one mean-value k-point, away from Γ, VASP relaxed 146 defect structures with PBEsol, and then, with r²SCAN, the best at each charge that the defect held. A relaxation stops, often at its first step in the second functional, once it is predicted to gain under 4 meV more in the first or 8 meV in the second (16 after its first step), and that gain is counted. One that runs out of steps may have up to 50 meV left. The size correction (after Kumagai and Oba) uses a static permittivity of 26 to 27 by axis. Of the structures in PBEsol, 84 began from random distortions, at charges of +3, +2, +1, 0, −1, −2 and −3, and three of these came to no usable end. Where PBEsol left other forms near the best there, the lowest few were relaxed in r²SCAN too. Last, ten in PBEsol began from the best structure of a nearby charge. That stage, with its finds carried to nearby charges, lowered the first supercell's own state by 0.46 eV at −1. Since the first supercell's size can decide between close structures, one more of them, at a charge of −2, was relaxed in r²SCAN in a larger one too. No clearly lower state came of that.", "Only the nearest neighbours are listed, so longer bonds may be left out.", "Every value leaves out spin–orbit coupling, which in r²SCAN hardly changes the host's gap.", "The host was relaxed with its symmetry kept. On a coarser k-mesh that both codes took, VASP's gap with the supercell's PAW files differs from our DFT code's in HSE06 by +0.012 eV (+0.2%), and in DD-RSH-CAM by +0.013 eV (+0.2%).", "DD-RSH-CAM's share of exact exchange comes from the electronic permittivity in r²SCAN, and wasn't made self-consistent. Fitted to the screening in the random-phase approximation on r²SCAN's bands, its inverse range is 1.44 Å⁻¹.", "The search can still miss a lower structure. In 91 settled defects of a random sample, twelve further random starting structures at each charge that they held lowered the least energy at some Fermi level by over 0.1 eV in 11, in r²SCAN's first supercell. The median of those falls was 0.4 eV (17% of the gap), and the largest 1.9 eV. Counting unstable charges too, 27 of 424 states fell by over 0.1 eV. This record's values include no such further random structures.", "At a charge of −1, the stage with random starts replaced the search's earlier state, for a gain of under 0.5 eV. That earlier state didn't go on to any larger supercell or hybrid, where it could be the lower. ", "To scale any error here, 0.1 eV is 1.9% of this crystal's gap in HSE06. The tests and other runs of ours that the methods' notes cite mostly used earlier builds of the programs."], "on r²SCAN": ["Aligned by the mean electrostatic potential, HSE06's valence-band top lies 0.69 eV below r²SCAN's, and its conduction-band bottom 0.35 eV above r²SCAN's, whose gap is 4.24 eV with the supercell's settings. Unless it is said below, a deep level stays put while those edges move, so its depth changes by that edge's shift.", "With r²SCAN, VASP also relaxed the states that are stable or nearly so in a larger supercell, of 120 atoms whose images lie 13.6 Å apart, and corrected them likewise. That changed their energies by −0.16 eV at +3, −0.07 eV at +2, −0.01 eV at +1, +0.03 eV at 0, +0.03 eV at −1, +0.07 eV at −2 and +0.11 eV at −3. The results include those changes, while the structures and the relaxation that follows a capture are the first cell's. Any other charge takes the change of the nearest one that was repeated. Counting from the valence-band top, the first cell alone gave (+3/+2) at 1.32 eV; (+2/+1) at 1.60 eV; (+1/0) at 3.09 eV; (0/−1) at 3.18 eV; (−1/−2) at 4.64 eV; (−2/−3) at 4.72 eV.", "At a charge of +3, it has 4 O at 1.64 to 1.68 Å, where La had 7 O at 2.37 to 2.73 Å (of which 3 O are now 3.58 Å away), and lies 0.7 Å off the site, and 3 O atoms have moved 0.8 Å towards the defect's site. At a charge of +2, with one unpaired electron and 88% of the atoms' spin on one Cr, it has 4 O at 1.67 to 1.73 Å, where La had 7 O at 2.37 to 2.73 Å (of which 3 O are now 3.55 to 3.60 Å away), and lies 0.8 Å off the site. At a charge of +1, with two unpaired electrons and 96% of the atoms' spin on one Cr, it has 4 O at 1.78 to 1.83 Å, where La had 7 O at 2.37 to 2.73 Å (of which 3 O are now 3.53 Å away), and lies 0.7 Å off the site. At a charge of 0, with three unpaired electrons and 94% of the atoms' spin on one Cr, it has 4 O at 1.87 to 1.92 Å, where La had 7 O at 2.37 to 2.73 Å (of which 3 O are now 3.43 to 3.54 Å away), and lies 0.7 Å off the site. At a charge of −1, with four unpaired electrons and 96% of the atoms' spin on one Cr, it has 4 O at 1.98 to 2.10 Å, where La had 7 O at 2.37 to 2.73 Å (of which 3 O are now 3.31 to 3.71 Å away), and lies 1.0 Å off the site.", "At a charge of 0 the defect can capture a hole from the valence-band top, which frees 3.12 eV. The atoms then move, by 2.9 amu^½ Å in mass-weighted distance, and give 1.35 eV to phonons, so the emission peaks at 1.77 eV. Of that relaxation, 0.35 eV is the correction for the cell's size, mostly for the ions' polarisation beyond it. The motion and its forces are only those within the cell. By the forces that set off that motion, the phonons' mean energy is 64 meV, and so the Huang–Rhys factor is 21. That makes the band 0.69 eV wide at half its height in the cold, and 0.75 eV at 300 K. The two states' parabolas cross 0.58 eV up, which is the classical barrier to capture without light. Any error in HSE06's gap passes into these energies. Stiff modes rule the phonons' mean energy, so the Huang–Rhys factor is a lower bound. This isn't the light of a transition within Cr's own d or f shells, which wasn't calculated. The hole is taken from its band's edge, though by this method it first traps itself in this crystal, by 0.55 eV, which would lower the zero-phonon line by as much. In our tests of an earlier version of this method in GaN, emission peaks were 0.15 to 0.9 eV too low, or 4 to 26% of its gap.", "At a charge of +1 at least one starting structure didn't settle, or moved atoms too far out for this cell, and is left out. Where Cr has a partly filled d or f shell, its levels are less sure, since r²SCAN misplaces such a shell. Much of the conduction-band bottom lies on La, whose 4f levels r²SCAN misplaces, so the defect's levels are less sure than usual.", "O₂ is taken as no richer than at 1000 K and 1 bar, and all else is at 0 K. With the Fermi level less than 1.22 eV above the valence-band top, or less than 0.23 eV below the conduction-band bottom, its energy is below zero, so it would form until it had pushed the Fermi level back.", "The charges 0 and −2 are stable by 0.04 eV at most, which is within this method's error, so they may not all be stable. Its structure at a charge of −2 and −3 isn't described here, and may differ by bonds that are broken or made. HSE06 often makes so wide a gap too narrow, by a few tenths of an eV or, in the widest, by over 2 eV, so levels may lie further from one edge or both than is given, and one just inside the true gap may be missed. The edges' error also passes into the formation energies of charged states, and of those with a shallow or localised carrier.", "The chemical potentials rest on energies at 0 K in r²SCAN, by our DFT code, of the elements, the host and any competing phases, each relaxed within its symmetry and searched for lower magnetic states in small cells. Those phases were picked from lists of known and predicted crystals by earlier calculations and learned potentials' estimates, so one may have been missed. Unmeasured cells that seem to be only the host with a little of the guest weren't counted.", "The formation energy depends only on the difference between the two chemical potentials, and other pairs may give the same."], "on HSE06": ["Our DFT code then relaxed the perfect cell and seven of the defect's structures in HSE06, on the same lattice. The perfect cell's atoms moved by up to 0.01 Å, which gained 0.01 eV, and the defect's structures were given the same moves beforehand. The valence-band top and the gap of 5.23 eV are HSE06's by our DFT code for the crystal's own cell, whose atoms were relaxed likewise, but on a k-mesh and with its symmetry kept. That narrowed the gap by 0.05 eV.", "At each structure's end our DFT code searched for a lower electronic state, with the net spin free. The atoms were held in that search, so it can miss a state that is lower only once they have moved. For the states that count it found none more than 0.03 eV lower.", "With r²SCAN, VASP also relaxed the states that are stable or nearly so in a larger supercell, of 120 atoms whose images lie 13.6 Å apart, and corrected them likewise. That changed their energies by −0.16 eV at +3, −0.07 eV at +2, −0.01 eV at +1, +0.03 eV at 0, +0.03 eV at −1, +0.07 eV at −2 and +0.11 eV at −3. HSE06 wasn't run in that cell, and its energies at those charges are given the same changes. Any other charge takes the change of the nearest one that was repeated.", "As the Fermi level rises through the gap, the defect's charge goes from +3 to +2, then +1, then 0, then −1, then −3. (+3/+2) lies 0.95 eV above the valence-band top and 4.28 eV below the conduction-band bottom. (+2/+1) lies 1.30 eV above the valence-band top and 3.94 eV below the conduction-band bottom. (+1/0) lies 2.83 eV above the valence-band top and 2.40 eV below the conduction-band bottom. (0/−1) lies 2.92 eV above the valence-band top and 2.31 eV below the conduction-band bottom. (−1/−3) lies 4.74 eV above the valence-band top and 0.50 eV below the conduction-band bottom. It takes more than one electron at once (negative U), and there the charge −2 lies 0.11 eV higher.", "Counting from the valence-band top, the study from r²SCAN's energies, in HSE06's gap of 5.28 eV on r²SCAN's structure, has (+3/+2) at 1.41 eV; (+2/+1) at 1.67 eV; (+1/0) at 3.12 eV; (0/−1) at 3.18 eV; (−1/−2) at 4.68 eV; (−2/−3) at 4.75 eV.", "At a charge of +3, it has 4 O at 1.62 to 1.66 Å, where La had 7 O at 2.36 to 2.73 Å (of which 3 O are now 3.60 Å away), and lies 0.7 Å off the site, and 3 O atoms have moved 0.8 Å towards the defect's site. At a charge of +2, with one unpaired electron and 84% of the atoms' spin on one Cr, it has 4 O at 1.66 to 1.73 Å, where La had 7 O at 2.36 to 2.73 Å (of which 3 O are now 3.58 to 3.63 Å away), and lies 0.8 Å off the site. At a charge of +1, with two unpaired electrons and 91% of the atoms' spin on one Cr, it has 4 O at 1.77 to 1.82 Å, where La had 7 O at 2.36 to 2.73 Å (of which 3 O are now 3.55 Å away), and lies 0.7 Å off the site. At a charge of 0, with three unpaired electrons and 90% of the atoms' spin on one Cr, it has 4 O at 1.86 to 1.93 Å, where La had 7 O at 2.36 to 2.73 Å (of which 3 O are now 3.43 to 3.55 Å away), and lies 0.7 Å off the site. At a charge of −1, with four unpaired electrons and 90% of the atoms' spin on one Cr, it has 4 O at 1.99 to 2.11 Å, where La had 7 O at 2.36 to 2.73 Å (of which 3 O are now 3.34 to 3.73 Å away), and lies 1.0 Å off the site.", "The defect's own relaxation in HSE06 gained 0.07 eV at +3, 0.03 eV at +2, 0.03 eV at +1, 0.02 eV at 0, 0.01 eV at −1, 0.05 eV at −2 and 0.03 eV at −3.", "At a charge of 0 the defect can capture a hole from the valence-band top, which frees 2.83 eV. The atoms then move, by 3.0 amu^½ Å in mass-weighted distance, and give 1.60 eV to phonons, so the emission peaks at 1.23 eV. Of that relaxation, 0.37 eV is the correction for the cell's size, mostly for the ions' polarisation beyond it. The motion and its forces are only those within the cell. By the forces that set off that motion, the phonons' mean energy is 66 meV, and so the Huang–Rhys factor is 24. That makes the band 0.76 eV wide at half its height in the cold, and 0.83 eV at 300 K. The two states' parabolas cross 0.24 eV up, which is the classical barrier to capture without light. Any error in HSE06's gap passes into these energies. Stiff modes rule the phonons' mean energy, so the Huang–Rhys factor is a lower bound. This isn't the light of a transition within Cr's own d or f shells, which wasn't calculated. This hybrid's light, as it's calculated here, wasn't checked against measurement.", "At a charge of +1 at least one starting structure didn't settle, or moved atoms too far out for this cell, and is left out. Where Cr has a partly filled d or f shell, its levels are less sure, since its starting structures and spins come from semilocal functionals, and a hybrid too can misplace such a shell. Much of the conduction-band bottom lies on La, whose 4f levels r²SCAN misplaces, so the defect's levels are less sure than usual.", "The charge 0 is stable by only 0.04 eV, which is within this method's error, so it may not be stable at all. HSE06 often makes so wide a gap too narrow, by a few tenths of an eV or, in the widest, by over 2 eV, so levels may lie further from one edge or both than is given, and one just inside the true gap may be missed."], "on DD-RSH-CAM": ["Our DFT code then relaxed the perfect cell and seven of the defect's structures in DD-RSH-CAM, on the same lattice. The perfect cell's atoms moved by up to 0.01 Å, which gained 0.03 eV, and the defect's structures were given the same moves beforehand. The valence-band top and the gap of 6.23 eV are DD-RSH-CAM's by our DFT code for the crystal's own cell, whose atoms were relaxed likewise, but on a k-mesh and with its symmetry kept. That narrowed the gap by 0.07 eV. DD-RSH-CAM's share of exact exchange falls from 100% at short range to 22% at long range, which is the inverse of the crystal's electronic permittivity, and is half way between at 0.3 Å.", "At each structure's end our DFT code searched for a lower electronic state, with the net spin free. The atoms were held in that search, so it can miss a state that is lower only once they have moved. For the states that count it found none more than 0.03 eV lower.", "With r²SCAN, VASP also relaxed the states that are stable or nearly so in a larger supercell, of 120 atoms whose images lie 13.6 Å apart, and corrected them likewise. That changed their energies by −0.16 eV at +3, −0.07 eV at +2, −0.01 eV at +1, +0.03 eV at 0, +0.03 eV at −1, +0.07 eV at −2 and +0.11 eV at −3. DD-RSH-CAM wasn't run in that cell, and its energies at those charges are given the same changes. Any other charge takes the change of the nearest one that was repeated.", "As the Fermi level rises through the gap, the defect's charge goes from +3 to +2, then +1, then 0, then −1, then −3. (+3/+2) lies 0.81 eV above the valence-band top and 5.43 eV below the conduction-band bottom. (+2/+1) lies 1.22 eV above the valence-band top and 5.01 eV below the conduction-band bottom. (+1/0) lies 2.90 eV above the valence-band top and 3.33 eV below the conduction-band bottom. (0/−1) lies 3.55 eV above the valence-band top and 2.68 eV below the conduction-band bottom. (−1/−3) lies 5.52 eV above the valence-band top and 0.71 eV below the conduction-band bottom. It takes more than one electron at once (negative U), and there the charge −2 lies 0.32 eV higher.", "Counting from the valence-band top, the study from r²SCAN's energies, in HSE06's gap of 5.3 eV, has (+3/+2) at 1.41 eV; (+2/+1) at 1.67 eV; (+1/0) at 3.12 eV; (0/−1) at 3.18 eV; (−1/−2) at 4.68 eV; (−2/−3) at 4.75 eV. That puts (+3/+2) 3.87 eV, (+2/+1) 3.62 eV, (+1/0) 2.16 eV, (0/−1) 2.10 eV, (−1/−2) 0.60 eV and (−2/−3) 0.53 eV below HSE06's conduction-band bottom.", "At a charge of +3, it has 4 O at 1.60 to 1.64 Å, where La had 7 O at 2.36 to 2.73 Å (of which 3 O are now 3.62 Å away), and lies 0.7 Å off the site, and 3 O atoms have moved 0.8 Å towards the defect's site. At a charge of +2, with one unpaired electron and 85% of the atoms' spin on one Cr, it has 4 O at 1.64 to 1.72 Å, where La had 7 O at 2.36 to 2.73 Å (of which 3 O are now 3.60 to 3.64 Å away), and lies 0.8 Å off the site. At a charge of +1, with two unpaired electrons and 94% of the atoms' spin on one Cr, it has 4 O at 1.76 to 1.80 Å, where La had 7 O at 2.36 to 2.73 Å (of which 3 O are now 3.57 Å away), and lies 0.8 Å off the site. At a charge of 0, with three unpaired electrons and 91% of the atoms' spin on one Cr, it has 4 O at 1.86 to 1.93 Å, where La had 7 O at 2.36 to 2.73 Å (of which 3 O are now 3.45 to 3.55 Å away), and lies 0.7 Å off the site. At a charge of −1, with four unpaired electrons and 91% of the atoms' spin on one Cr, it has 4 O at 2.00 to 2.12 Å, where La had 7 O at 2.36 to 2.73 Å (of which 3 O are now 3.33 to 3.71 Å away), and lies 0.9 Å off the site.", "The defect's own relaxation in DD-RSH-CAM gained 0.24 eV at +3, 0.10 eV at +2, 0.07 eV at +1, 0.03 eV at 0, 0.03 eV at −1, 0.12 eV at −2 and 0.06 eV at −3.", "At a charge of +1 the defect can capture an electron from the conduction-band bottom, which frees 3.33 eV. The atoms then move, by 3.1 amu^½ Å in mass-weighted distance, and give 1.83 eV to phonons, so the emission peaks at 1.50 eV. Of that relaxation, 0.39 eV is the correction for the cell's size, mostly for the ions' polarisation beyond it. The motion and its forces are only those within the cell. By the forces that set off that motion, the phonons' mean energy is 85 meV, and so the Huang–Rhys factor is 22. That makes the band 0.93 eV wide at half its height in the cold, and 0.96 eV at 300 K. The two states' parabolas cross 0.31 eV up, which is the classical barrier to capture without light. Any error in DD-RSH-CAM's gap passes into these energies. Stiff modes rule the phonons' mean energy, so the Huang–Rhys factor is a lower bound. This isn't the light of a transition within Cr's own d or f shells, which wasn't calculated. This hybrid's light, as it's calculated here, wasn't checked against measurement.", "At a charge of +1 at least one starting structure didn't settle, or moved atoms too far out for this cell, and is left out. Where Cr has a partly filled d or f shell, its levels are less sure, since its starting structures and spins come from semilocal functionals, and a hybrid too can misplace such a shell. Much of the conduction-band bottom lies on La, whose 4f levels r²SCAN misplaces, so the defect's levels are less sure than usual.", "In our tests on oxides of Zn, Cd or main-group metals, DD-RSH-CAM's gap was usually wider than the measured one, in nine of them by 0.7 eV on average. So this gap may be too wide, and levels may lie nearer one edge or both than is given."]}, "run_times": ["HSE06 single point, with a search for lower states, in our DFT code, 2 runs (60 atoms): 315 to 718 s each on 8 vCPUs (AMD EPYC, Intel Xeon).", "HSE06 relaxation, with a search for lower states, in our DFT code, 8 runs (60 atoms): 194 to 3,025 s each on 8 vCPUs (AMD EPYC, Intel Xeon).", "HSE06 band edges of the host in our DFT code (5 atoms): 12 s on 16 vCPUs (AMD EPYC).", "HSE06 relaxation of the host's own cell in our DFT code (5 atoms): 23 s on 8 vCPUs (AMD EPYC).", "HSE06 band edges of the host in our DFT code (5 atoms): 26 s on 8 vCPUs (AMD EPYC).", "DD-RSH-CAM single point, with a search for lower states, in our DFT code, 2 runs (60 atoms): 382 to 8,163 s each on 8 vCPUs (AMD EPYC, Intel Xeon).", "DD-RSH-CAM relaxation, with a search for lower states, in our DFT code, 8 runs (60 atoms): 399 to 5,875 s each on 8 vCPUs (AMD EPYC, Intel Xeon).", "DD-RSH-CAM band edges of the host in our DFT code (5 atoms): 14 s on 16 vCPUs (AMD EPYC).", "DD-RSH-CAM relaxation of the host's own cell in our DFT code (5 atoms): 40 s on 8 vCPUs (Intel Xeon).", "DD-RSH-CAM band edges of the host in our DFT code (5 atoms): 98 s on 8 vCPUs (Intel Xeon).", "HSE06 single point of a reference in our DFT code, 2 runs (2 to 4 atoms): 29 to 67 s each on 8 vCPUs (AMD EPYC).", "r²SCAN single point, with a search for lower states, in our DFT code, 8 runs (60 atoms): 45 to 256 s each on 8 vCPUs (AMD EPYC, Intel Xeon).", "r²SCAN single point of a reference in our DFT code, 2 runs (2 to 4 atoms): 5 to 8 s each on 8 vCPUs (AMD EPYC).", "G₀W₀ of the host in our DFT code (5 atoms): 14 s on 16 vCPUs (AMD EPYC).", "G₀W₀ of a doped supercell in our DFT code (60 atoms): 358 s on 16 vCPUs (Intel Xeon)."]}